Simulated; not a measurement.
{"formula": "TiO2", "space_group": "P4_2/mnm", "property": "the elastic constants, and the bulk, shear and Young's moduli", "method": {"name": "small strains, starting from the crystal as relaxed in rVV10", "program": "VASP 6.6.1", "run_in": "rVV10", "as_run": ["VASP strained the relaxed crystal, in rVV10."], "in_general": "The cell is strained slightly along each independent direction, its atoms are relaxed, and the elastic constants are read from the stresses, in the ground state's own method and magnetic order. The moduli are Hill's means for a dense polycrystal at 0 K. They say how a perfect crystal gives at first, and nothing of when it yields or breaks. Our DFT code, VASP or ABINIT gives the forces and stresses, and our own scripts fit the constants to them. Outside our DFT code they also relax the atoms, and they correct VASP's stress for its cutoff."}, "notes": ["VASP strained the relaxed crystal, in rVV10."], "caution": "Some of these results are doubtful; see the notes after them.", "values": {"bulk_modulus_in_GPa": 212, "shear_modulus_in_GPa": 106, "Young's_modulus_in_GPa": 272}, "structure": {"cell": {"a": 4.648, "c": 2.982}, "sites": [["Ti", "2a", 0, 0, 0], ["O", "4f", 0.3045, 0.3045, 0]], "relaxed_in": "rVV10", "starting_structure": "a measured one from the Crystallography Open Database"}, "notes_on_the_results": {"notes": ["Elastic constants in GPa (atoms relaxed under strains of about 1%, x along a and y in the plane of a and b): C₁₁ = 260, C₁₂ = 184, C₁₃ = 148, C₃₃ = 466, C₄₄ = 115, C₆₆ = 215.", "A polycrystal, by Hill's mean: bulk modulus 212 GPa, shear modulus 106 GPa, Young's modulus 272 GPa, Poisson's ratio 0.29. The crystal is so anisotropic that the mean is only a rough guide, since Reuss's and Voigt's bounds put the shear modulus between 88.7 and 123 GPa."]}, "run_times": {"this_calculation": ["The learned potential PET-OMat, finite-difference Hessian to precondition DFT's relaxation, 5 runs (6 atoms): 8 to 9 s each on 4 vCPUs (AMD EPYC), summing to 42 s.", "VASP, rVV10 relaxation in a fixed cell for the elastic constants, 5 runs (6 atoms, 300 k-points): from 52 s to 98 s (both of those: 2 steps) on 16 vCPUs (AMD EPYC), summing to 6.1 min.", "Together these used 1.7 vCPU-hours."]}}